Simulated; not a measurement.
{"formula": "RbI", "space_group": "Fm-3m", "property": "the electronic and static permittivities, Born charges and optical vibrations at Γ", "method": {"name": "the dielectric response, starting from the crystal as relaxed in r²SCAN+D4", "program": "our DFT code", "run_in": "r²SCAN+D4", "as_run": ["Our DFT code calculated the response to a field by perturbation theory in r²SCAN, and the vibrations at Γ from displacements in r²SCAN+D4, for the relaxed crystal."], "by_quantity": ["birefringence: r²SCAN, of the electrons alone, at long wavelengths; in size", "electronic permittivity: r²SCAN", "refractive index: r²SCAN, of the electrons alone, at long wavelengths"], "in_general": "Perturbation theory gives the electronic permittivity and, except in most magnets, the Born charges. Where it can't take the ground state's functional, another stands in. Harmonic vibrations give the ions' part. Against measurements, r²SCAN's electronic permittivity was typically 5% off (HSE06's 2%), at worst 31% high or 66% low, and the top frequency 3%. Across 120 crystals, r²SCAN's static permittivity was typically 4% off below 20, and 21% above. Our DFT code gives the electrons' response and force constants. A repeat uses VASP. Our own scripts take slopes where runs give only forces or Berry phases, impose symmetry and sum rules, find the modes, and apply Gonze and Lee's formulas."}, "notes": ["Our DFT code calculated the response to a field by perturbation theory in r²SCAN, and the vibrations at Γ from displacements in r²SCAN+D4, for the relaxed crystal."], "structure": {"cell": {"a": 7.361}, "sites": [["Rb", "4a", 0, 0, 0], ["I", "4b", 0.5, 0.5, 0.5]], "relaxed_in": "r²SCAN+D4", "starting_structure": "a measured one from the Crystallography Open Database"}, "values": {"electronic_permittivity": "2.66 (in r²SCAN)", "static_permittivity": 4.7, "refractive_index": "1.632 (in r²SCAN)", "birefringence": "0 (in r²SCAN)", "lowest_optical_vibration_at_Γ_in_cm⁻¹": 78, "highest_vibration_at_Γ_without_the_longitudinal_shift_in_cm⁻¹": 78, "highest_vibration_at_Γ_with_the_longitudinal_shift_in_cm⁻¹": 103}, "notes_on_the_results": {"notes": ["Electronic permittivity ε∞, with the ions held: 2.66. Well below the gap and above the vibrations, the mean gives a refractive index of 1.632.", "Born charges in e, as means over directions: Rb +1.13, I −1.13.", "Static permittivity, with the ions free and the cell held: 4.73. The ions' part comes from the vibration at 78 cm⁻¹, whose kinetic energy is 60% Rb and 40% I.", "Optical vibrations at Γ, without the longitudinal shift, in cm⁻¹: 78* (×3). Those marked * are infrared-active. With the field that a long polar wave brings, the highest frequency in any direction is 103 cm⁻¹."]}, "run_times": {"this_calculation": ["Our DFT code, r²SCAN+D4 finite-difference Γ-point phonons with their ground state (2 atoms, 5×5×5 k-mesh): 16 s on 4 vCPUs (Intel Xeon).", "Our DFT code, r²SCAN DFPT permittivity and Born charges with their ground state (2 atoms, 5×5×5 k-mesh, 6×6×6 k-mesh for the field's response in a reduced basis): 81 s on 4 vCPUs (Intel Xeon).", "Together these used 6.5 vCPU-minutes."]}}